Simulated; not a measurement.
{"formula": "Co22B6Sb", "space_group": "Fm-3m", "property": "Mössbauer parameters", "of": {"nucleus": "121Sb"}, "method": {"name": "r²SCAN", "program": "dft", "known_error": "In our tests its isomer shifts missed 16 measured ones by 0.5 mm/s on average, and its quadrupole couplings missed 83 measured ones of various elements, three of them Sb's, by 10% in the median."}, "notes": ["The parameters are for atoms at rest. Velocities are for the γ ray of 37.13 keV.", "The hyperfine field rests on the calculated magnetic order, leaves out its orbital and dipolar parts, and isn't given as a value. At Sb in Pd₂MnSb it was 15% too large (Phys. Rev. C 13, OSTI 7362589).", "The isomer shift is against InSb, from the density at the nucleus by a straight line that is fitted to the measured shifts of 16 sites. In our tests that line put InSb itself at +0.47 mm/s, and not at zero. How well it ranks similar crystals hasn't been tested.", "The values leave out spin–orbit coupling.", "The remaining notes are on the crystal's structure and ground state.", "r²SCAN puts the magnetic metals Cr, Fe and Co too low in energy beside many of their compounds, so one that has been made can seem unstable, most of all where that element is among its competing phases.", "r²SCAN can give a metal moments that are too large, or that the real one lacks, and can choose the wrong order."], "values": {"sites": {"Sb": {"isomer_shift_mm_per_s": 3.87, "quadrupole_coupling_mm_per_s": 0, "contact_hyperfine_field_T": null}}}, "structure": {"cell": {"a": 10.471}, "sites": [["Co", "8c", 0.25, 0.25, 0.25], ["Co", "32f", 0.3801, 0.3801, 0.3801], ["Co", "48h", 0, 0.1736, 0.1736], ["B", "24e", 0.279, 0, 0], ["Sb", "4a", 0, 0, 0]], "relaxed_in": "r²SCAN", "starting_structure": "a calculated one from the Materials Project"}, "ground_state": {"method": "r²SCAN", "program": "dft", "energy_above_hull_meV_per_atom": 88, "magnetic_order": "ferromagnetic"}, "notes_on_the_results": {"notes": ["At Sb the calculation gives a contact hyperfine field of +18.2 T, counted as positive along the crystal's net spin moment.", "By Löwdin's projections, Sb's valence shell holds 1.51 s and 3.60 p electrons. These counts move charge from anions to cations, so they compare only between sites with like neighbours, and to about 0.03 electron. In a few test crystals an s electron was worth about −19 mm/s of shift, and a p electron +1."]}, "run_times": {"this_property": ["r²SCAN single point with electric field gradients, 2 runs (29 atoms, spin-polarised): 35 s (6×6×6 k-mesh) and 39 s (7×7×7 k-mesh) on 16 vCPUs (AMD EPYC).", "r²SCAN single point (29 atoms, 7×7×7 k-mesh, spin-polarised): 78 s on 16 vCPUs (AMD EPYC).", "Together these used 41 vCPU-minutes."]}}